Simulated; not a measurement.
{"material": "amorphous Si₆₂Al₃₁B₇ oxide", "family": "silicate glasses and oxynitrides", "design": {"base": "Si", "second": "B", "second_percent": 7, "third": "Al", "third_percent": 31, "fourth": null, "fourth_percent": 0, "nitrogen": 0}, "nominal_atomic_percent": {"Al": 11.03, "B": 2.49, "O": 64.41, "Si": 22.06}, "method": "One cell of this glass, which learned potentials quenched from the melt and DFT then relaxed. One cell's values scatter about the glass's. Springs kept the hot anions from pairing. So fast a quench leaves more disorder than a real glass has, and the composition may really crystallise or unmix. VASP then calculated the cells in r²SCAN+rVV10 at one k-point, without spin. A learned potential proposes how the ions follow a strain or a field, and directions in which it slides are pinned. That can leave one cell's modulus a fifth too high. The moduli are Voigt's averages, an upper bound. Neighbours are counted within 1.32 times the cation's usual distance to its three nearest anions, and their means are over the cations. The mean bond length averages each kind of bond's median. The formation energy is from the elements' crystals and molecules, with no correction. The electrons' responses are plain r²SCAN's. The spectrum is of independent electrons on a finer mesh, with the empty bands raised by HSE06's shift. Tauc's line is fitted where α is 30,000 to 200,000 per cm, and no gap is given where it ends well below the cells' lowest transitions. The index is at 633 nm, from ε∞ in a finite field, with that spectrum's dispersion.", "check_against_measurements": {"summary": "Against measurements on dense films and bulk glasses of oxides and oxynitrides, this method's mean error, and its root-mean-square error in a change, were: density 1% low and 5% (45 cases); Young's modulus 18% low and 21% (29 cases); index 1% high and 3% (34 cases); dielectric constant κ 3% low and 37% (76 cases); Tauc gap 13% low and 23% (31 cases, and 1 with no value). Over amorphous materials of all sorts, they were 1% high and 2% for 50 bond lengths, and 1% high and 13% for 53 coordination numbers. No formation energy or thermal conductivity was compared.", "properties": {"density": {"bar": "met", "least_change_taken_as_resolved": "12%"}, "Young's modulus": {"bar": "missed, with an error in a change of 21% (23% among films), against a bar of 11% and 64% for predicting no change", "least_change_taken_as_resolved": "26%"}, "refractive index": {"bar": "missed, with an error in a change of 4.1% among films, against a bar of 3.5% and 19% for predicting no change", "least_change_taken_as_resolved": "7%"}, "dielectric constant κ": {"bar": "missed, with an error in a change of 37% (45% among films), against a bar of 15% and 90% for predicting no change", "least_change_taken_as_resolved": "57%"}, "Tauc gap": {"bar": "missed, with an error in a change of 23%, against a bar of 9% and 39% for predicting no change", "least_change_taken_as_resolved": "26%"}, "mean bond length": {"bar": "missed, with an error in a change of 2.7% among films, against a bar of 2% and 22% for predicting no change", "least_change_taken_as_resolved": "4%"}, "mean coordination number": {"bar": "missed, with an error in a change of 13% (15% among films), against a bar of 10% and 69% for predicting no change", "least_change_taken_as_resolved": "17%"}}}, "atoms_in_the_cell": {"Al": 12, "B": 2, "O": 67, "Si": 23}, "density_g_per_cm3": 2.163, "youngs_modulus_gpa": 63.255, "mean_coordination": 4.0, "mean_bond_length_angstrom": 1.662, "formation_energy_ev_per_atom": -2.967, "static_dielectric_constant": 4.135, "refractive_index": 1.463, "tauc_gap_ev": 7.014, "bulk_modulus_gpa": 36.977, "shear_modulus_gpa": 26.033, "electronic_dielectric_constant": 2.118, "hse06_gap_between_levels_at_gamma_ev": 5.368, "failures": [], "structure_from_the_learned_potential": {"cubic_cell_side_angstrom": 11.656, "positions_angstrom": {"Al": [[2.567, 0.768, 9.605], [3.13, 3.146, 11.163], [5.972, 3.036, 3.248], [5.135, 9.134, 8.004], [1.05, 6.642, 6.895], [9.894, 4.494, 0.682], [7.612, 8.893, 9.93], [1.251, 3.709, 8.511], [7.419, 11.053, 8.454], [9.854, 0.178, 1.892], [10.638, 8.112, 3.838], [9.032, 6.843, 1.916]], "B": [[10.335, 9.261, 1.124], [6.497, 7.357, 0.514]], "O": [[10.494, 0.899, 8.533], [5.621, 6.351, 0.415], [11.602, 1.192, 1.794], [9.38, 6.778, 3.786], [1.972, 11.012, 1.674], [3.62, 0.758, 8.084], [11.192, 10.093, 7.851], [3.428, 0.693, 5.434], [8.769, 4.435, 4.953], [9.65, 0.187, 3.578], [10.386, 9.525, 4.737], [3.834, 9.568, 0.483], [2.321, 6.904, 10.531], [2.299, 4.178, 9.947], [6.299, 8.5, 11.224], [4.052, 5.199, 6.52], [4.588, 9.657, 9.62], [6.866, 9.352, 8.397], [10.786, 10.458, 1.417], [7.972, 10.704, 10.189], [0.466, 7.206, 3.821], [8.696, 7.561, 9.824], [4.528, 10.273, 6.824], [9.827, 6.271, 0.257], [3.18, 3.314, 4.732], [1.838, 5.546, 5.399], [1.297, 8.98, 0.081], [2.281, 11.205, 10.72], [7.549, 2.375, 3.795], [2.077, 3.455, 7.038], [11.228, 3.506, 8.952], [6.054, 4.109, 4.685], [3.967, 4.326, 0.365], [6.104, 4.072, 1.872], [10.162, 8.278, 2.09], [1.285, 1.803, 9.078], [1.877, 2.229, 0.25], [8.866, 3.508, 11.442], [2.14, 1.479, 3.24], [10.788, 0.205, 5.965], [11.417, 3.74, 0.903], [5.327, 2.942, 8.144], [8.411, 0.158, 0.959], [6.312, 4.105, 10.929], [1.558, 9.049, 9.144], [1.946, 10.837, 7.17], [7.142, 1.577, 10.868], [4.208, 5.743, 9.071], [11.183, 4.722, 3.912], [0.522, 11.208, 3.863], [9.917, 8.914, 11.525], [6.422, 5.212, 7.691], [5.018, 7.521, 7.421], [7.54, 7.456, 1.325], [7.816, 3.317, 9.039], [5.925, 11.04, 11.642], [8.724, 11.119, 7.397], [11.103, 1.641, 10.969], [1.558, 5.733, 8.297], [4.735, 1.814, 3.313], [7.492, 2.932, 6.57], [3.98, 1.84, 10.152], [6.112, 0.493, 8.659], [11.441, 7.361, 10.127], [9.152, 4.985, 2.236], [1.32, 8.308, 6.739], [11.244, 6.195, 6.095]], "Si": [[2.333, 10.225, 0.329], [1.059, 9.567, 7.68], [7.479, 3.425, 5.018], [10.684, 11.096, 4.538], [1.177, 0.351, 2.653], [2.858, 4.303, 5.934], [4.975, 5.949, 7.619], [5.078, 9.741, 11.133], [0.303, 2.285, 0.553], [7.568, 3.137, 10.626], [2.685, 5.726, 9.516], [11.304, 1.956, 9.391], [6.801, 3.636, 7.831], [10.287, 11.394, 7.416], [1.217, 8.095, 10.389], [3.418, 1.793, 4.189], [7.396, 0.075, 11.406], [3.412, 11.394, 6.726], [4.94, 1.541, 8.782], [5.511, 4.701, 0.558], [9.97, 7.468, 10.784], [0.353, 5.873, 4.694], [9.601, 5.125, 3.821]]}}, "structure_relaxed_by_dft": {"cubic_cell_side_angstrom": 11.657, "positions_angstrom": {"Al": [[2.566, 0.763, 9.605], [3.134, 3.134, 11.174], [5.979, 3.04, 3.229], [5.137, 9.138, 8.004], [1.039, 6.632, 6.919], [9.9, 4.505, 0.679], [7.615, 8.898, 9.938], [1.258, 3.702, 8.517], [7.415, 11.053, 8.448], [9.864, 0.19, 1.888], [10.633, 8.121, 3.832], [9.042, 6.847, 1.912]], "B": [[10.335, 9.267, 1.116], [6.5, 7.358, 0.509]], "O": [[10.486, 0.896, 8.543], [5.621, 6.355, 0.401], [11.6, 1.197, 1.797], [9.382, 6.781, 3.782], [1.969, 11.015, 1.673], [3.62, 0.757, 8.087], [11.199, 10.095, 7.866], [3.433, 0.701, 5.435], [8.75, 4.448, 4.953], [9.657, 0.196, 3.577], [10.387, 9.53, 4.739], [3.833, 9.563, 0.487], [2.324, 6.893, 10.547], [2.301, 4.16, 9.955], [6.306, 8.513, 11.23], [4.055, 5.201, 6.52], [4.587, 9.652, 9.621], [6.866, 9.355, 8.403], [10.783, 10.468, 1.406], [7.969, 10.712, 10.187], [0.452, 7.205, 3.826], [8.689, 7.558, 9.821], [4.531, 10.28, 6.83], [9.835, 6.275, 0.258], [3.18, 3.316, 4.732], [1.831, 5.54, 5.412], [1.291, 8.976, 0.085], [2.291, 11.198, 10.717], [7.55, 2.378, 3.79], [2.091, 3.451, 7.049], [11.232, 3.507, 8.953], [6.042, 4.116, 4.664], [3.965, 4.327, 0.365], [6.123, 4.069, 1.851], [10.167, 8.282, 2.088], [1.283, 1.793, 9.081], [1.877, 2.222, 0.259], [8.868, 3.526, 11.436], [2.143, 1.48, 3.242], [10.8, 0.207, 5.975], [11.422, 3.75, 0.907], [5.324, 2.941, 8.142], [8.418, 0.161, 0.956], [6.31, 4.113, 10.911], [1.572, 9.037, 9.144], [1.947, 10.835, 7.171], [7.139, 1.59, 10.875], [4.213, 5.718, 9.078], [11.177, 4.721, 3.926], [0.52, 11.207, 3.86], [9.916, 8.912, 11.518], [6.424, 5.213, 7.691], [5.003, 7.522, 7.44], [7.55, 7.45, 1.314], [7.819, 3.312, 9.031], [5.921, 11.05, 11.639], [8.727, 11.107, 7.398], [11.103, 1.648, 10.976], [1.566, 5.727, 8.309], [4.74, 1.821, 3.306], [7.47, 2.928, 6.558], [3.98, 1.836, 10.157], [6.119, 0.5, 8.658], [11.445, 7.36, 10.12], [9.16, 4.988, 2.233], [1.31, 8.296, 6.743], [11.241, 6.188, 6.109]], "Si": [[2.332, 10.221, 0.33], [1.063, 9.562, 7.684], [7.465, 3.431, 5.011], [10.686, 11.104, 4.544], [1.178, 0.353, 2.654], [2.862, 4.302, 5.939], [4.972, 5.946, 7.627], [5.075, 9.744, 11.136], [0.304, 2.291, 0.558], [7.57, 3.145, 10.621], [2.691, 5.711, 9.533], [11.301, 1.955, 9.394], [6.798, 3.637, 7.828], [10.29, 11.391, 7.425], [1.225, 8.088, 10.392], [3.423, 1.798, 4.188], [7.397, 0.084, 11.406], [3.41, 11.399, 6.726], [4.939, 1.54, 8.786], [5.511, 4.708, 0.545], [9.971, 7.465, 10.773], [0.351, 5.874, 4.704], [9.595, 5.127, 3.822]]}}, "run_times": ["melt and quench on the learned potential PET-MAD-S 1.6 (with VASP's single points, to correct its pressure), 6 runs (96 to 104 atoms): 4,529 to 4,949 s each on 4 vCPUs (AMD EPYC).", "r²SCAN+rVV10 relaxation in VASP, 6 runs (96 to 104 atoms): 192 to 490 s each on 16 vCPUs (AMD EPYC, Intel Xeon).", "r²SCAN response to a field in VASP, 4 runs (96 to 104 atoms): 673 to 1,254 s each on 16 vCPUs (AMD EPYC, Intel Xeon).", "r²SCAN response to a field in VASP (again, by damped steps, as the Born charges had missed their sum rule), 2 runs (101 to 104 atoms): 1,328 to 2,919 s each on 16 vCPUs (AMD EPYC).", "r²SCAN+rVV10 force constants in VASP, 4 runs (96 to 104 atoms): 456 to 947 s each on 16 vCPUs (AMD EPYC).", "r²SCAN+rVV10 elastic constants in VASP, 6 runs (96 to 104 atoms): 837 to 1,249 s each on 16 vCPUs (AMD EPYC).", "HSE06 levels in VASP, 4 runs (96 to 104 atoms): 122 to 158 s each on 16 vCPUs (AMD EPYC, Intel Xeon).", "r²SCAN optical spectrum in VASP, 4 runs (96 to 104 atoms): 316 to 712 s each on 16 vCPUs (AMD EPYC, Intel Xeon)."]}